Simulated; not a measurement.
{"compound": "Sn2(NEt2)2(Me)4Cl2", "formula": "C12H32Cl2N2Sn2", "g_per_mol": 512.7, "ligands_with_charges_guessed_from_their_bond_lengths": {"NEt2": "CC[N-]CC, bound by 1 N to 2 metal atoms", "Me": "[CH3-], bound by 1 C", "Cl": "[Cl-], bound by 1 Cl"}, "crystal": "The start is a measured structure (at 293 K, Barreca et al., 2000, doi:10.1107/S0108270100007897; COD 2011168). As it's used here, it's in C2/c and is made of molecules, with 4 C12H32Cl2N2Sn2 in a primitive cell.", "method": "Plane-wave PAW DFT in VASP 6.6.1, at 520 eV, without spin–orbit coupling. rev-vdW-DF2 relaxed the crystal, with its cell and in its starting symmetry unless a mode at Γ proved clearly unstable, and the free molecule. r²SCAN-D4, r²SCAN+rVV10 and, in all but the dearest crystals, PBE0-D4 are single points on those structures. The compound is taken to stay this crystal and to evaporate whole: melting, other crystal forms, the loss of a ligand and decomposition weren't calculated, so a value doesn't show that it can be sublimed. Each molecule is in a cube that keeps it over 9 Å from its images, with a dipole correction. The crystal's k-mesh is 2×2×1 for its energies, in a primitive cell of 9.4×9.4×23.8 Å, and repeats over at least 10.5 Å for its relaxation. PBE0's exact exchange is cut off at 7 Å in both phases. No other size of molecule was tried in the vapour. Its vibrations weren't calculated, so it has no vapour pressure, and the crystal's stability is untested.", "known_errors": ["In a check against measurements, rev-vdW-DF2 met our marks for enthalpies and temperatures, but missed our mark for changes between like compounds. They're mostly halides, carbonyls, cyclopentadienyls and β-diketonates, with no amide or alkoxide. Some vibrations, single points and gases' shapes were redone after its first scores.", "On 69 measured crystals the enthalpy's mean error was 13% in rev-vdW-DF2, 13% in r²SCAN-D4, 19% in r²SCAN+rVV10 and 11% in PBE0-D4, with biases of +8%, +3%, +17% and +3%. Part of that is the measurements', as two of one compound differ by 13% on average, in the 39 that have several. In rev-vdW-DF2 the change between 92 like pairs was off by 14 kJ/mol (81% of its mean size), with the right sign in 40 of the 53 changes of 10 kJ/mol or more.", "On 29, the kelvins at which a measured pressure is reached were off by 8%, 12%, 8% and 12%, in that order of methods, and the pressures by a mean 1.0, 1.6, 1.0 and 1.7 powers of ten. For the 16 metal-organics, hypothetical packings included, log10 of the calculated pressure over the measured one averaged +1.2, +1.9, +0.1 and +2.4, and 9 M(acac)3's entropies of sublimation were 12 to 20% too high, which r²SCAN+rVV10's high enthalpies offset.", "Hypothetical packings were off by 24% in 25 enthalpies and 15% in 6 temperatures, in rev-vdW-DF2. The worst temperature, ZrBr4's, was off by -44%.", "A second DFT program, our DFT code, repeated 44 early crystals' static energies on the same structures. It differed by a mean 1.5% in r²SCAN+rVV10, but was always lower in rev-vdW-DF2: by 4 to 7% for compounds with carbon, and by up to 18% for halides.", "In small crystals, 680 eV (six tested) or finer grids (five) moved the static energies by 0.6% at most. Another 3 Å on the least vacuum and the mesh's least repeat (eleven) moved them by up to 0.3%, or 2% in SbI3. A larger cell for the vibrations moved six crystals' entropies by up to 1.6%, and their lowest optical modes by up to 7%, but in 39 whose first cell had forces of over 0.04 eV/Å it moved the entropy by up to 6%, and in 17 of those a low mode by 10 to 58%. ", "For a random 30 early molecules of over 35 atoms, a longer search of the gas's shapes, from another seed, gained at most 0.6 kJ/mol (0.3% of the static energy). "], "spin": {"net_unpaired_electrons": "0", "about": "No other spin of the crystal's own molecule was calculated. The monomer's spin was chosen separately."}, "sublimation": [{"change": "Sn2(NEt2)2(Me)4Cl2, crystal → Sn2(NEt2)2(Me)4Cl2, gas", "static_energy_kJ_per_mol": {"rev-vdW-DF2": 148.2, "r²SCAN-D4": 133.0, "r²SCAN+rVV10": 151.5, "PBE0-D4": 129.4, "range": "22.1 kJ/mol, 16% of their mean size"}, "enthalpy_at_298_K_kJ_per_mol_guessed_as_2RT_less": {"rev-vdW-DF2": 143.2, "r²SCAN-D4": 128.0, "r²SCAN+rVV10": 146.6, "PBE0-D4": 124.4, "range": "22.2 kJ/mol, 16% of their mean size"}}, {"change": "1/2 Sn2(NEt2)2(Me)4Cl2, crystal → SnC6ClH16N (the monomer), gas", "static_energy_kJ_per_mol": {"rev-vdW-DF2": 108.9, "r²SCAN-D4": 101.9, "r²SCAN+rVV10": 114.8, "PBE0-D4": 97.7, "range": "17.1 kJ/mol, 16% of their mean size"}, "enthalpy_at_298_K_kJ_per_mol_guessed_as_2RT_less": {"rev-vdW-DF2": 104.0, "r²SCAN-D4": 96.9, "r²SCAN+rVV10": 109.9, "PBE0-D4": 92.7, "range": "17.2 kJ/mol, 17% of their mean size"}}], "parts_of_the_first_static_energy_kJ_per_mol": {"parting_the_rigid_molecules_in_rev-vdW-DF2": 158.0, "their_relaxing_in_the_gas_in_rev-vdW-DF2": -9.8, "the_D4_term_of_r²SCAN-D4": 73.8, "the_D4_term_of_PBE0-D4": 120.8}, "in_rev-vdW-DF2": {"mean_bonds_Å": {"measured": {"Sn–Cl": 2.534, "Sn–C": 2.113, "Sn–N": 2.281}, "relaxed_crystal": {"Sn–Cl": 2.58, "Sn–C": 2.156, "Sn–N": 2.3}, "gas": {"Sn–Cl": 2.505, "Sn–C": 2.159, "Sn–N": 2.331}}, "crystal": {"density_g_per_cm3": 1.79, "short_contacts_between_molecules_Å": {"Cl···H": 2.71, "H···H": 2.15, "C···H": 2.85, "Sn···C": 4.13}, "space_group": "C2/c", "hall_symbol": "-C 2yc", "cell_Å_and_degrees": [15.777, 10.167, 23.76, 90.0, 93.087, 90.0], "fractional_sites": "Sn 0.2002 0.1893 0.6535; Sn 0.1769 0.9218 0.5662; Cl 0.8140 0.8714 0.6675; Cl 0.5501 0.2931 0.5216; N 0.2863 0.0505 0.6178; N 0.1063 0.0041 0.6336; C 0.3976 0.0148 0.5471; C 0.4003 0.0323 0.6984; C 0.5535 0.2884 0.6751; C 0.4743 0.6312 0.6544; C 0.3487 0.1130 0.5812; C 0.3297 0.9666 0.6621; C 0.1034 0.9159 0.6837; C 0.5191 0.5441 0.6130; C 0.1908 0.1774 0.7435; C 0.6354 0.8191 0.5935; C 0.7436 0.2388 0.5816; C 0.1695 0.0558 0.4962; H 0.4421 0.0684 0.5214; H 0.3555 0.9557 0.5184; H 0.4354 0.9456 0.5739; H 0.3796 0.1271 0.7153; H 0.4574 0.0506 0.6748; H 0.4187 0.9673 0.7341; H 0.5602 0.2309 0.7144; H 0.5770 0.2284 0.6405; H 0.4853 0.3064 0.6662; H 0.4109 0.6568 0.6359; H 0.5092 0.7236 0.6637; H 0.4643 0.5802 0.6943; H 0.3932 0.1751 0.6069; H 0.3140 0.1820 0.5527; H 0.3556 0.8788 0.6418; H 0.2811 0.9305 0.6897; H 0.0772 0.9715 0.7187; H 0.1690 0.8923 0.6982; H 0.5231 0.5956 0.5725; H 0.4800 0.4561 0.6037; H 0.1959 0.0762 0.7595; H 0.6297 0.7194 0.7545; H 0.2432 0.2375 0.7616; H 0.6835 0.8557 0.5657; H 0.6126 0.9027 0.6179; H 0.5826 0.7732 0.5689; H 0.7050 0.1632 0.5595; H 0.7489 0.2159 0.6269; H 0.3072 0.7443 0.5649; H 0.1028 0.0862 0.4899; H 0.1885 0.0043 0.4582; H 0.2101 0.1420 0.5042"}, "gas": {"Sn2(NEt2)2(Me)4Cl2": {"search": "The learned potential OrbMol-v2 relaxed 32 shaken starts, with any groups turned, and no other isomer tried. DFT relaxed the shape that it has in the crystal's start, and the potential's lowest. They ended within 0.3 kJ/mol.", "ligand_atoms_at_bonding_distance": "Sn has 2 C and 1 Cl and 2 N (×2)", "dipole_D": 2.3, "structure_Å": "Sn -0.886 0.173 -1.510; Sn 0.947 0.111 1.479; Cl -3.147 0.997 -2.206; Cl 3.376 0.083 2.089; N -1.386 0.024 0.589; N 1.252 -0.657 -0.520; C -2.418 1.251 2.543; C -3.446 -1.503 0.380; C 2.533 -2.803 0.090; C 2.603 -0.380 -2.638; C -2.224 1.171 1.031; C -2.032 -1.280 0.917; C 1.306 -2.147 -0.543; C 2.460 -0.060 -1.152; C -1.074 -1.612 -2.711; C -0.010 2.079 -2.018; C 0.455 -1.309 3.030; C 0.932 2.268 1.544; H -2.999 2.153 2.788; H -1.460 1.316 3.082; H -2.975 0.388 2.938; H -3.501 -1.383 -0.711; H -4.174 -0.808 0.824; H -3.766 -2.525 0.637; H 2.405 -3.896 0.064; H 2.680 -2.492 1.134; H 3.458 -2.566 -0.455; H 3.486 0.142 -3.038; H 1.728 -0.048 -3.220; H 2.749 -1.455 -2.822; H -3.204 1.142 0.526; H -1.743 2.095 0.676; H -2.044 -1.399 2.014; H -1.377 -2.080 0.537; H 1.220 -2.485 -1.590; H 0.402 -2.519 -0.035; H 2.406 1.031 -1.017; H 3.366 -0.375 -0.610; H -1.303 -2.476 -2.074; H -0.151 -1.804 -3.271; H -1.910 -1.424 -3.394; H -0.789 2.828 -1.828; H 0.213 2.070 -3.094; H 0.898 2.311 -1.453; H 1.324 -1.336 3.696; H 0.289 -2.304 2.595; H -0.443 -0.994 3.577; H 1.936 2.585 1.237; H 0.771 2.572 2.587; H 0.169 2.723 0.904"}, "SnC6ClH16N (the monomer)": {"search": "The learned potential OrbMol-v2 relaxed 56 shaken starts, with its groups turned and its ligands swung about the metal. DFT relaxed the shape that it has in the crystal's start, and the potential's lowest. The second ended lower, by 1.4 kJ/mol.", "net_unpaired_electrons": 0, "ligand_atoms_at_bonding_distance": "Sn has 2 C and 1 Cl and 1 N", "dipole_D": 2.91, "structure_Å": "Sn -0.069 0.582 -0.232; Cl -1.294 -0.925 -1.647; N 0.839 -0.513 1.246; C -1.074 -1.645 2.487; C 2.533 -1.514 -0.277; C 0.083 -0.640 2.495; C 1.586 -1.721 0.897; C 1.322 1.556 -1.552; C -1.529 1.867 0.688; H -1.591 -1.644 3.460; H -0.722 -2.670 2.297; H -1.811 -1.396 1.706; H 1.981 -1.342 -1.216; H 3.150 -2.411 -0.430; H 3.202 -0.658 -0.100; H -0.303 0.356 2.771; H 0.802 -0.919 3.292; H 0.922 -2.581 0.668; H 2.173 -2.011 1.792; H 0.830 2.425 -2.009; H 1.627 0.852 -2.336; H 2.200 1.883 -0.980; H -2.025 2.450 -0.098; H -1.039 2.549 1.396; H -2.275 1.259 1.215"}}}, "run_times": ["r²SCAN single point on a molecule, to choose its spin, in VASP, 2 runs (25 to 50 atoms): 37 to 76 s each on 16 vCPUs (AMD EPYC).", "rev-vdW-DF2 relaxation of a crystal and its cell in VASP (200 atoms): 3,580 s on 16 vCPUs (AMD EPYC).", "single points on a crystal, up to r²SCAN+rVV10, in VASP (200 atoms): 1,425 s on 16 vCPUs (AMD EPYC).", "single points on a crystal, up to PBE0, in VASP (200 atoms): 3,602 s on 32 vCPUs (AMD EPYC).", "rev-vdW-DF2 single point on a molecule in its crystal's shape, in VASP (50 atoms): 127 s on 16 vCPUs (AMD EPYC).", "a search of a molecule's shapes, with the learned potential OrbMol-v2, 3 runs (25 to 50 atoms): 96 to 131 s each on 8 vCPUs (AMD EPYC, Intel Xeon).", "rev-vdW-DF2 relaxation of a molecule in VASP, 4 runs (25 to 50 atoms): 225 to 628 s each on 16 vCPUs (AMD EPYC, Intel Xeon).", "single points on a molecule, up to r²SCAN+rVV10, in VASP, 2 runs (25 to 50 atoms): 180 to 505 s each on 16 vCPUs (AMD EPYC, Intel Xeon).", "single points on a molecule, up to PBE0, in VASP, 2 runs (25 to 50 atoms): 169 to 701 s each on 16 vCPUs (AMD EPYC)."]}